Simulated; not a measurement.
{"formula": "HgI2", "space_group": "P4_2/nmc", "property": "surface energy and band edges", "of": {"face": "(1 1 3)", "termination": "I, with Hg at 0.19 Å beneath it as cut"}, "method": {"name": "r²SCAN+rVV10 on a slab, with HSE06 for the band edges that are marked so", "program": "dft", "known_error": "In our tests on ten faces, ionisation energies were on average 0.4 eV off in HSE06 and 0.8 in r²SCAN, and up to 1.1 and 1.7 too low (MgO), and seven faces' affinities 0.3 and 0.4 eV off on average, and up to 0.9 and 1.2; the surface energy is untested."}, "notes": ["Layers, chains or molecules can stay where the learned potential left them, with forces under the limit, so the outer atoms' moves are unsure.", "The cut breaks 4.1 Hg–I (2.82 Å) bonds per nm², for the two new faces together.", "The slab is bare and stoichiometric. A learned potential (PET-OMat) chose its cut and starting positions, from which r²SCAN+rVV10 relaxed it, with its middle held. A reconstruction may have been missed.", "The remaining notes are on the crystal's structure and ground state.", "The gap of a halide in r²SCAN+rVV10 is typically 25 to 35% too narrow, by our tests.", "With spin–orbit coupling a gap in r²SCAN+rVV10 is usually too narrow, so it needn't be nearer the real one than the gap without."], "caution": "Some of these results are doubtful; see the notes after them.", "values": {"surface_energy_J_per_m2": 0.22, "ionisation_energy_eV": 6.4, "electron_affinity_eV": 4.94, "ionisation_energy_hse06_eV": 6.76, "electron_affinity_hse06_eV": 4.71, "gap_at_face_eV": 1.46, "tensile_surface_stress_averaged_over_directions_N_per_m": 0.0, "outer_atoms_move_out_from_slab_middle_A": {"I": 0.35}}, "structure": {"origin_choice": 2, "cell": {"a": 4.4, "c": 12.466}, "sites": [["Hg", "2a", 0.75, 0.25, 0.75], ["I", "4d", 0.25, 0.25, 0.1085]], "relaxed_in": "r²SCAN+rVV10", "starting_structure": "a measured one from the Crystallography Open Database", "slab": {"atoms": 48, "thickness_A": 19.9, "surface_cell": {"a": 6.22, "b": 15.88, "gamma": 78.7}}}, "ground_state": {"method": "r²SCAN+rVV10", "program": "dft", "energy_above_hull_meV_per_atom": 0, "magnetic_order": "none"}, "notes_on_the_results": {"notes": ["Relaxing moves Hg atoms by up to 1.3 Å, so the values are of a face that has rearranged, and may no longer end as it was cut.", "The values leave out spin–orbit coupling, which takes the crystal's gap from 1.46 to 1.17 eV, and can move both band edges."]}, "run_times": {"this_property": ["The learned potential PET-OMat, first guess at the structure, which DFT may not use (6 atoms): 13 s on 4 vCPUs (AMD EPYC).", "The learned potential PET-OMat, screening and relaxations of candidate slabs, 3 runs (at most 128 atoms): from 46 s (1 face) to 3.6 min (13 faces) on 16 vCPUs (Intel Xeon), summing to 5.2 min.", "r²SCAN+rVV10 relaxation in a fixed cell (6 atoms, 16 k-points, cell with vacuum, 5 steps): 17 s on 4 vCPUs (Intel Xeon).", "r²SCAN+rVV10 relaxation in a fixed cell, 7 runs (cell with vacuum): from 10 s (12 atoms, 16 k-points, 2 steps) to 2.0 min (48 atoms, 3 k-points, 9 steps) on 16 vCPUs (Intel Xeon), summing to 8.1 min.", "r²SCAN+rVV10 single point, 8 runs: from 6 s (6 atoms, 9 k-points, cell with vacuum) to 44 s (30 atoms, 2 k-points, cell with vacuum) on 4 vCPUs (Intel Xeon), summing to 2.8 min.", "r²SCAN+rVV10 single point, 7 runs (cell with vacuum): from 11 s (30 atoms, 2 k-points) to 74 s (48 atoms, 8 k-points) on 16 vCPUs (Intel Xeon), summing to 5.1 min.", "r²SCAN+rVV10 single point with band energies, 4 runs (cell with vacuum): from 15 s (12 atoms, 25 k-points, bands at 39 k-points) to 2.8 min (48 atoms, 8 k-points, bands at 17 k-points) on 16 vCPUs, summing to 7.8 min.", "r²SCAN+rVV10 single point with band energies, 2 runs (6 atoms, bands at 1 k-point): 6 s (36 k-points) and 8 s (72 k-points) on 4 vCPUs (Intel Xeon).", "HSE06 single point with band energies (6 atoms, 72 k-points, bands at 1 k-point): 17 s on 16 vCPUs (Intel Xeon).", "HSE06 single point, 4 runs (cell with vacuum): from 12 s (6 atoms, 9 k-points) to 1.7 min (30 atoms, 2 k-points) on 16 vCPUs, summing to 4.9 min.", "Together these used 8.6 vCPU-hours.", "These runs were for 4 cuts of its faces together."]}}